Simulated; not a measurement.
{"formula": "ZrCoNiAl", "space_group": "F-43m", "property": "band gap", "method": {"name": "HSE06, without phonons or spin–orbit coupling", "program": "dft", "known_error": "In our tests HSE06 and r²SCAN disagreed on which magnets are half-metals, as on Co₂MnSi and Co₂FeSi, and we have no test of one spin's gap against measurement."}, "notes": ["HSE06 exaggerates a metal's splitting of the spins, and can make a half-metal of one that really has no such gap, or no moments.", "The remaining notes are on the crystal's structure and ground state.", "r²SCAN puts the magnetic metals Cr, Fe and Co too low in energy beside many of their compounds, so one that has been made can seem unstable, most of all where that element is among its competing phases.", "r²SCAN can give a metal moments that are too large, or that the real one lacks, and can choose the wrong order."], "structure": {"cell": {"a": 6.103}, "sites": [["Zr", "4a", 0, 0, 0], ["Co", "4c", 0.25, 0.25, 0.25], ["Ni", "4d", 0.75, 0.75, 0.75], ["Al", "4b", 0.5, 0.5, 0.5]], "relaxed_in": "r²SCAN", "starting_structure": "a calculated one from the Open Quantum Materials Database"}, "values": {"band_gap_eV": 0.0, "gap_of_one_spin_eV": 1.56}, "ground_state": {"method": "r²SCAN", "program": "dft", "energy_above_hull_meV_per_atom": 1, "band_gap_eV": 0.0, "magnetic_order": "ferromagnetic"}, "notes_on_the_results": {"notes": ["It is a half-metal in HSE06: the minority spin has a gap of 1.56 eV, with the Fermi level about 0.8 eV above the gap's lower edge.", "In r²SCAN it isn't a half-metal."]}, "run_times": {"this_property": ["HSE06 single point with band energies (4 atoms, 7×7×7 k-mesh, bands at 6 k-points, spin-polarised): 29 s on 16 vCPUs (AMD EPYC).", "HSE06 single point (4 atoms, 7×7×7 k-mesh, spin-polarised): 19 s on 16 vCPUs (AMD EPYC).", "Together these used 13 vCPU-minutes."]}}